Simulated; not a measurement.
{"formula": "V2MoSiO6", "space_group": "P1", "property": "dielectric response", "method": {"name": "r²SCAN+U (U = 1 eV on V and 2.7 eV on Mo) finite displacements for the vibrations and the Born charges, by forces and Berry phases, and HSE06 perturbation theory for the electronic permittivity, at 0 K, in its magnetic order", "program": "our DFT code", "known_error": "In our tests of this method on magnetic insulators in which HSE06 gave a value, most of them with a U, the electronic permittivity was typically 5% from the measured one (12 crystals, whose mean errors reached 10%), and the static one typically 7% (15, many measured at room temperature, whose mean errors reached 21%), but no tested crystal had a moment on a 4d or 5d metal."}, "notes": ["Perturbation theory here doesn't take r²SCAN with spin, so the electronic permittivity is HSE06's, on the same structure.", "The indices and the reflectance, at normal incidence, hold well below the gap and above the vibrations, and the polarisability is by Clausius and Mossotti's relation. A single permittivity is a mean over directions, and the single index and the reflectance follow from the mean electronic permittivity. The principal indices are listed lowest first, and the birefringence is their spread.", "Tensors have x along a and y in the plane of a and b, and a Born tensor is that of the atom at its site's listed position, with a row for each direction of the field. An element's sites are numbered in the structure's order.", "The listed frequencies are harmonic, at Γ and transverse, with each degenerate set given once. Stability away from Γ wasn't calculated.", "The static permittivity is for a cell that keeps its shape, so it leaves out any part from a piezoelectric strain.", "The remaining notes are on the crystal's structure and ground state.", "In r²SCAN+U, our DFT code puts Mo₂O₃, of which our lists have no measured sample, 0.2 eV per Mo below a mixture of Mo and MoO₂, with the metal at its fitted energy. VASP, whose U acts on other orbitals, puts it 0.1 eV above. So the energy of a reaction in which trivalent Mo changes its valence is unsure by a few tenths of an eV per Mo, which can bear on the energy above the hull.", "The gap in r²SCAN+U may be too narrow, but a U on Mo or W can also open a gap in a crystal that is really a metal.", "r²SCAN+U can choose the wrong magnetic order, or give one to a crystal that really has none."], "caution": "Some of these results are doubtful; see the notes after them.", "structure": {"cell": {"a": 4.942, "b": 4.96, "c": 5.446, "alpha": 90.57, "beta": 116.69, "gamma": 118.88}, "sites": [["V", "1a", 0, 0, 0], ["V", "1a", 0.0035, 0.5105, 0.5127], ["Mo", "1a", 0.3901, 0.6945, 0.0889], ["Si", "1a", 0.3893, 0.1927, 0.5858], ["O", "1a", 0.2149, 0.3947, 0.3304], ["O", "1a", 0.2258, 0.286, 0.7771], ["O", "1a", 0.4897, 0.9409, 0.7787], ["O", "1a", 0.5035, 0.1057, 0.3319], ["O", "1a", 0.8311, 0.5415, 0.7751], ["O", "1a", 0.9332, 0.8231, 0.3318]], "relaxed_in": "r²SCAN+U (U = 1 eV on V and 2.7 eV on Mo)", "starting_structure": "a calculated one from the Alexandria database"}, "values": {"static_permittivity": 11.8, "electronic_permittivity": 5.81, "ionic_permittivity": 6.03, "refractive_index": 2.41, "principal_refractive_indices": [2.309, 2.41, 2.507], "birefringence": 0.197, "reflectance_below_the_gap": 0.171, "electronic_polarisability_Å3_per_formula_unit": 14.7, "static_permittivity_tensor": [[12.6, -0.1, 0], [-0.1, 11.7, -0.6], [0, -0.6, 11.2]], "electronic_permittivity_tensor": [[6.14, -0.22, -0.06], [-0.22, 5.94, -0.02], [-0.06, -0.02, 5.34]], "born_charges_e": [{"site": "V1", "mean": 1.32, "tensor": [[1.0, 0.21, 0.24], [0.17, 1.09, -0.1], [0.43, -0.18, 1.87]]}, {"site": "V2", "mean": 3.56, "tensor": [[4.05, -0.12, -0.29], [-0.55, 3.55, -0.32], [-0.35, -0.31, 3.09]]}, {"site": "Mo", "mean": 3.71, "tensor": [[3.63, -0.08, 0.01], [-0.11, 3.7, -0.1], [0.13, 0.19, 3.79]]}, {"site": "Si", "mean": 4.21, "tensor": [[4.22, 0.58, 0.03], [-0.42, 4.29, 0.07], [0.08, -0.24, 4.11]]}, {"site": "O1", "mean": -2.1, "tensor": [[-2.32, -0.15, 0.58], [0.29, -2.0, 0.54], [0.81, 0.64, -1.98]]}, {"site": "O2", "mean": -2.2, "tensor": [[-2.21, 0.28, 0.74], [0.46, -2.18, 0.22], [0.46, 0.27, -2.2]]}, {"site": "O3", "mean": -2.09, "tensor": [[-1.94, -0.33, -0.67], [0.01, -2.27, 0.56], [-0.47, 0.64, -2.06]]}, {"site": "O4", "mean": -2.09, "tensor": [[-1.96, -0.08, 0.04], [-0.05, -2.04, -0.79], [0.01, -0.93, -2.27]]}, {"site": "O5", "mean": -2.1, "tensor": [[-2.25, -0.47, 0.06], [-0.19, -1.81, -0.56], [0.04, -0.47, -2.25]]}, {"site": "O6", "mean": -2.21, "tensor": [[-2.21, 0.16, -0.74], [0.39, -2.33, 0.49], [-1.15, 0.38, -2.1]]}], "infrared_active_frequencies_cm-1": [212, 226, 238, 263, 277, 281, 325, 346, 364, 387, 412, 427, 440, 447, 450, 465, 501, 550, 552, 564, 597, 612, 616, 643, 663, 674, 747], "permittivity_that_each_adds": [0.03, 0.03, 0.09, 0.08, 0.07, 0.05, 0.05, 0.23, 0.33, 0.35, 0.26, 0.58, 0.15, 0.14, 0.33, 0.25, 0.34, 0.61, 0.37, 0.62, 0.05, 0.33, 0.51, 0.13, 0.01, 0.03, 0.01], "other_optical_frequencies_cm-1": [], "highest_polar_longitudinal_frequency_cm-1": 778}, "ground_state": {"method": "r²SCAN+U", "program": "our DFT code", "energy_above_hull_meV_per_atom": 107, "magnetic_order": "ferrimagnetic"}, "notes_on_the_results": {"notes": ["Of the 6.03 that the ions add to the mean permittivity, 0.62 comes from the vibration at 564 cm⁻¹ (kinetic energy 58% O and 35% Si), 0.61 from that at 550 cm⁻¹ (54% O and 39% Si) and 0.58 from that at 427 cm⁻¹ (60% O and 31% Si). The lowest vibration that adds 0.1 or more is at 346 cm⁻¹ (89% O), and adds 0.23. The polar vibrations' mean frequency, weighted by what each adds and taken over inverse squares, is 447 cm⁻¹.", "The lowest optical vibration's kinetic energy is 45% V, 41% Mo and 12% O, and the highest one's 98% O.", "Where the gap without exact exchange is narrow or closed, as it is here, HSE06's electronic permittivity can be far off.", "For comparison, the crystal was relaxed again and calculated wholly in PBEsol, with a U of 4.38 eV on Mo and 2.4 eV on V. Its volume there is 0.5% smaller. Its gap on the k-mesh is then 0.70 eV. That gives a mean electronic permittivity of 6.72 and a static one of 12.9, with the lowest vibration at 210 cm⁻¹. That relaxation, and any run in PBEsol with phonons or Berry phases, count in this record's times, but not in its values.", "The remaining notes are on the crystal's structure and ground state.", "The lowest calculated mixture of competing phases rests on the fitted energy of Mo, with which that metal's compounds are usually off by 0.1 eV for each of its atoms, and seldom by over 0.3. Alloys and other metal-rich compounds of Mo are left out in r²SCAN+U, and one of them might lower the mixture."]}, "run_times": {"this_property": ["Our DFT code, r²SCAN+U finite-difference Γ-point phonons with their ground state (10 atoms, 448 k-points, spin-polarised): 26 min on 16 vCPUs (Intel Xeon).", "Our DFT code, r²SCAN+U single point with Berry-phase polarisation, 61 runs (10 atoms, 448 k-points, spin-polarised): 15 to 94 s each on 16 vCPUs, summing to 37 min.", "Our DFT code, HSE06 single point (10 atoms, 100 k-points, spin-polarised): 5.2 min on 16 vCPUs (Intel Xeon).", "Our DFT code, HSE06 DFPT permittivity and Born charges with their ground state (10 atoms, 100 k-points, further k-points of its own for the field's response, spin-polarised): 4.2 min on 16 vCPUs (AMD EPYC).", "Our DFT code, PBEsol+U single point, 4 runs (10 atoms, spin-polarised): from 8 s (60 k-points, light settings) to 16 s (80 k-points) on 4 vCPUs (AMD EPYC), summing to 48 s.", "Our DFT code, PBEsol+U single point (10 atoms, 480 k-points, spin-polarised): 21 s on 16 vCPUs (AMD EPYC).", "Our DFT code, PBEsol+U search for the lowest filling of the orbitals, 2 runs (10 atoms, 3×3×3 k-mesh, spin-polarised, light settings): 9 to 31 s each on 4 vCPUs (AMD EPYC).", "Our DFT code, PBEsol+U relaxation, 2 runs (10 atoms, spin-polarised): 15 s (448 k-points, 2 steps) and 39 s (210 k-points, 9 steps) on 16 vCPUs (AMD EPYC).", "Our DFT code, PBEsol+U single point with band energies, 3 runs (10 atoms, 448 k-points, spin-polarised): from 16 s (bands at 15 k-points) to 38 s (bands at 658 k-points) on 16 vCPUs (AMD EPYC), summing to 71 s.", "Our DFT code, PBEsol+U DFPT Γ-point phonons, permittivity and Born charges with their ground state (10 atoms, 240 k-points, further k-points of its own for the field's response, spin-polarised): 96 s on 16 vCPUs (AMD EPYC).", "Together these used 21 vCPU-hours."]}}